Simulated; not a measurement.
{"formula": "La2Rh4GaAs3", "space_group": "P-4m2", "property": "orbital make-up of the electronic states", "method": {"name": "r²SCAN, with Löwdin's projections of the states", "program": "our DFT code", "known_error": "In our tests on 61 crystals, our DFT code and VASP agreed within 0.05 eV on a centre and 1 point on a share nine times in ten, but another choice of orbitals often changes a share by 10 to 60% of itself, and typically moves a centre by 0.1 eV, or by 0.3 for an early metal's d and 0.7 for a metal's p."}, "notes": ["Our DFT code projects the states on free atoms' orbitals, made orthogonal by Löwdin's method, and our own script averages over energy, so counts and shares are approximate.", "A shell's centre is the mean energy of the middle 80% of its filled states, over all its element's atoms, and its marks are the means around their 10% and 90% points. Its count includes its share of the bonds, so a formally empty shell has one too.", "Energies are from the Fermi level, and states are counted down to −12 eV, or −17 for La 5d, Ga 4s, Ga 4p, As 4s and As 4p. A shell may have gaps between its marks, so its centre is a mean and needn't be a level. Weight in a distant band can pull a mark far out, and the centre too.", "Densities of states are of both spins, and are converged to about 5%, except beside narrow peaks and in dips. Those at the Fermi level are averaged over about 0.1 eV, so beside a steep edge they take in its tail.", "The rest of the states lies in shells that aren't named, such as most elements' outer s, or in no orbital, as between the atoms. Most metals' empty p shells aren't projected on, so their neighbours' counts and shares take in part of that weight.", "The d shell of La is wide enough to take in part of the neighbours' states, so its weight in the filled states and at the Fermi level can be too high.", "The f shell of La is empty in the free atom, so its count is mixed in from other states, and its weight in the filled states and at the Fermi level depends much on the projection."], "caution": "The crystal's structure or ground state is in some doubt; see the notes after the results.", "values": {"filled_shells": {"La 5d": {"electrons_per_atom": 2.1, "centre_eV": -2.78, "lower_mark_eV": null, "upper_mark_eV": -0.4}, "La 4f": {"electrons_per_atom": 0.2, "centre_eV": -2.0, "lower_mark_eV": -5.0, "upper_mark_eV": -0.3}, "Rh 4d": {"electrons_per_atom": 8.3, "centre_eV": -2.83, "lower_mark_eV": -5.0, "upper_mark_eV": -1.2}, "Ga 4s": {"electrons_per_atom": 1.2, "centre_eV": -6.92, "lower_mark_eV": -8.1, "upper_mark_eV": -2.3}, "Ga 4p": {"electrons_per_atom": 1.9, "centre_eV": -3.22, "lower_mark_eV": null, "upper_mark_eV": -0.4}, "As 4s": {"electrons_per_atom": 1.5, "centre_eV": -11.99, "lower_mark_eV": -12.4, "upper_mark_eV": -8.0}, "As 4p": {"electrons_per_atom": 3.4, "centre_eV": -4.28, "lower_mark_eV": -5.9, "upper_mark_eV": -1.0}}, "states_at_the_fermi_level_per_eV_per_atom": 0.63, "mean_states_per_eV_per_atom_in_ranges_from_the_fermi_level": {"−1.5 to 0 eV": 0.59, "−0.3 to 0 eV": 0.54, "0 to 0.3 eV": 0.67, "0 to 1.5 eV": 0.46}, "shares_at_the_fermi_level_percent": {"Rh 4d": 44, "La 5d": 21, "As 4p": 17, "Ga 4p": 8, "La 4f": 3, "As 4s": 1, "Ga 4s": 1, "the rest": 5}, "states_at_the_fermi_level_per_eV_per_atom_of_its_element": {"La 5d": 0.67, "La 4f": 0.085, "Rh 4d": 0.7, "Ga 4s": 0.055, "Ga 4p": 0.53, "As 4s": 0.019, "As 4p": 0.37}}, "structure": {"cell": {"a": 4.273, "c": 10.146}, "sites": [["La", "2g", 0, 0.5, 0.2543], ["Rh", "1a", 0, 0, 0], ["Rh", "1b", 0.5, 0.5, 0], ["Rh", "2g", 0, 0.5, 0.6258], ["Ga", "1c", 0.5, 0.5, 0.5], ["As", "1d", 0, 0, 0.5], ["As", "2g", 0, 0.5, 0.8673]], "relaxed_in": "r²SCAN", "starting_structure": "a calculated one from the Alexandria database"}, "ground_state": {"method": "r²SCAN", "program": "our DFT code", "energy_above_hull_meV_per_atom": 51, "magnetic_order": "antiferromagnetic", "kind_of_order_is_decided_in_this_method": false}, "notes_on_the_results": {"notes": ["Part of La 5d lies far down, among the s bands, which pull its lower mark down to −8.3 eV, so that isn't given as a value.", "Part of Ga 4p lies far down, among the s bands, which pull its lower mark down to −8.2 eV, so that isn't given as a value.", "Within 1.5 eV of the Fermi level the density of states, per eV and atom and averaged over about 0.1 eV, is highest (0.70) at −0.65 eV. Within 1.5 eV of the Fermi level it is lowest (0.28) at the upper end of that range.", "The remaining notes are on the crystal's structure and ground state.", "The magnetic order is undecided, since the lowest states are too close to rank with confidence. Only some starts reach its moments, and DFT often gives such a metal moments that the real one lacks, so this one's may not be real."]}, "run_times": {"this_property": ["Our DFT code, r²SCAN single point with density of states (20 atoms, 192 k-points, 900-point k-mesh for the density of states, spin-polarised): 2.4 min on 16 vCPUs (AMD EPYC)."]}}